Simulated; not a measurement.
{"formula": "Ba2ScTaS6", "space_group": "P2_1/c", "property": "spin–orbit splittings at the band edges", "method": {"name": "r²SCAN with spin–orbit coupling", "program": "dft", "known_error": "In our tests on 11 semiconductors with no atom heavier than tellurium, r²SCAN's split-off energies were typically 5% under the measured ones (in Carrier and Wei, arXiv:cond-mat/0403409), while its gaps are usually too narrow, and its spin splittings have had only one test against measurement (Sakano et al., arXiv:1205.3005)."}, "notes": ["The bands, and so the gap, were made self-consistent with spin–orbit coupling, with no atom moved.", "The crystal has an inversion, which with time reversal keeps every level twofold, so no band's spins are split."], "values": {"r²SCAN_gap_without_the_coupling_eV": 1.09, "r²SCAN_gap_with_the_coupling_eV": 1.02, "valence_top_at": "Γ", "conduction_bottom_at": "Γ", "valence_spin_splitting_meV": 0, "valence_spin_splitting_coefficient_α_eV_Å": 0, "conduction_spin_splitting_meV": 0, "conduction_spin_splitting_coefficient_α_eV_Å": 0}, "structure": {"cell": {"a": 6.964, "b": 6.979, "c": 12.07, "beta": 125.14}, "sites": [["Ba", "4e", 0.2567, 0.0372, 0.7497], ["Sc", "2a", 0, 0, 0], ["Ta", "2d", 0.5, 0, 0.5], ["S", "4e", 0.2014, 0.0016, 0.2559], ["S", "4e", 0.2531, 0.712, 0.0289], ["S", "4e", 0.3163, 0.2224, 0.0278]], "relaxed_in": "r²SCAN", "starting_structure": "a calculated one from the Open Quantum Materials Database"}, "ground_state": {"method": "r²SCAN", "program": "dft", "energy_above_hull_meV_per_atom": 19, "magnetic_order": "none"}, "notes_on_the_results": {"notes": ["Without the coupling, the conduction edge at Γ has three levels within 105 meV. With it, the second pair of levels there lies 50 meV higher than the first, and the third 133 meV higher. The closest fit to one threefold level has a split-off energy of 61 meV. That doesn't count as a value, since without the coupling another level lies only 61 meV beyond them, and may be among those pairs.", "Without the coupling, the valence edge isn't a threefold level that lies clear of the other bands, so it gets no split-off energy.", "The remaining notes are on the crystal's structure and ground state.", "At its size, the gap in r²SCAN is typically 20 to 40% too narrow, by our tests, and can be under half the real one."]}, "run_times": {"this_property": ["r²SCAN+SOC single point with band energies (20 atoms, 24 k-points, with a search for the band edges over many further k-points): 32 s on 16 vCPUs (AMD EPYC)."]}}